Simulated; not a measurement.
{"formula": "Bi6Cu3S10I", "space_group": "Pnma", "property": "an insulator's quasiparticle gap, with spin–orbit coupling", "method": {"name": "G₀W₀ with spin–orbit coupling, starting from the crystal as relaxed in r²SCAN", "program": "dft", "run_in": "G₀W₀ with spin–orbit coupling", "as_run": ["G₀W₀ from r²SCAN, by the DFT code, on the structure that r²SCAN relaxed in the DFT code, with the screening's full dependence on frequency and without phonons. Each band edge is then moved as spin–orbit coupling moves it in r²SCAN."], "by_quantity": ["band gap, least direct gap: G₀W₀ from r²SCAN, plus r²SCAN's shift by spin–orbit coupling"], "in_general": "One step of many-body perturbation theory corrects the band edges, usually r²SCAN's. With elements beyond Ni, each then moves as spin–orbit coupling moves it in r²SCAN. Excitons and phonons are left out. On 23 heavy-atom crystals it missed measured gaps by 0.2 eV on average and 0.9 at worst, mostly too wide. Beyond those, CsF's was 0.8 too narrow. Those tests extrapolated the basis, where this calculation takes the DFT code's correction for it, and their errors needn't hold where compact d or f levels form a band edge. The DFT code calculates the quasiparticle levels, and r²SCAN's with and without the coupling. Our own scripts extrapolate the first in k-points, apply the DFT code's correction for the incomplete basis, interpolate them onto the crystal's denser bands, and add the coupling's effect.", "caveats": ["No parameter was fitted to measurement, but r²SCAN is G₀W₀'s usual start here because it came nearest to measured gaps in tests, which may have included this crystal."]}, "notes": ["G₀W₀ from r²SCAN, by the DFT code, on the structure that r²SCAN relaxed in the DFT code, with the screening's full dependence on frequency and without phonons. Each band edge is then moved as spin–orbit coupling moves it in r²SCAN."], "caution": "Some of these results are doubtful; see the notes after them.", "values": {"band_gap_by_G₀W₀_plus_r²SCAN's_shift_by_spin–orbit_coupling_in_eV": 1.0, "least_direct_gap_by_G₀W₀_plus_r²SCAN's_shift_by_spin–orbit_coupling_in_eV": 1.02, "excess_of_the_least_direct_gap_over_the_band_gap_by_G₀W₀_plus_r²SCAN's_shift_by_spin–orbit_coupling_in_eV": 0.02}, "structure": {"cell": {"a": 17.615, "b": 4.001, "c": 27.487}, "sites": [["Bi", "4c", 0.0132, 0.25, 0.1483], ["Bi", "4c", 0.1341, 0.25, 0.7413], ["Bi", "4c", 0.2427, 0.25, 0.3441], ["Bi", "4c", 0.339, 0.25, 0.0744], ["Bi", "4c", 0.4013, 0.25, 0.507], ["Bi", "4c", 0.4547, 0.25, 0.9374], ["Cu", "4c", 0.0528, 0.25, 0.3124], ["Cu", "4c", 0.3178, 0.25, 0.6146], ["Cu", "4c", 0.3394, 0.25, 0.7505], ["S", "4c", 0.0311, 0.25, 0.9473], ["S", "4c", 0.0817, 0.25, 0.5121], ["S", "4c", 0.1341, 0.25, 0.0783], ["S", "4c", 0.1468, 0.25, 0.8365], ["S", "4c", 0.1955, 0.25, 0.6344], ["S", "4c", 0.2401, 0.25, 0.249], ["S", "4c", 0.3788, 0.25, 0.83], ["S", "4c", 0.4, 0.25, 0.6792], ["S", "4c", 0.4716, 0.25, 0.2516], ["S", "4c", 0.4775, 0.25, 0.1154], ["I", "4c", 0.2514, 0.25, 0.9545]], "relaxed_in": "r²SCAN", "starting_structure": "a measured one from the Crystallography Open Database"}, "notes_on_the_results": {"notes": ["Band gap in G₀W₀, with spin–orbit coupling: 1.00 eV, indirect, from Γ to a point near k = (0.33, 0, 0). At their nearest, the two edges' k-points lie 0.12 Å⁻¹ apart. The least direct gap is 1.02 eV, at Γ. Here k is in the reciprocal axes of the conventional cell. Without the coupling the band gap is 1.28 eV, and direct. The steps and the error that follow are of that gap.", "In r²SCAN, G₀W₀'s two edge states lie 0.78 eV apart. With bare exact exchange in place of r²SCAN's exchange and correlation they would lie 8.4 eV apart, so screening takes back 7.1 eV. The quasiparticles' weights Z are 0.70 at the top and 0.78 at the bottom.", "Convergence: 5 k-points, with the screening and the empty bands cut off at 100 eV, give an unconverged 0.84 eV between the final edge states. Extrapolating the mesh, from 3 and 5 points, changes that by +0.05 eV. The DFT code's own correction for the incomplete basis, taken from two further runs on that finer mesh, one without it and one with it and with the program's own choice of bands and screening cutoff, changes those states' separation by +0.39 eV. The numerical error is about ±0.25 eV, mostly from the basis. That error's share from the basis isn't measured for this crystal, but is taken as 40% of the correction, and at least 0.25 eV.", "The compact d levels of Cu converge very slowly with the basis in GW, so where they form a band edge, the gap rests on the DFT code's correction for that basis, and may be off by a few tenths of an eV. With the coupling, r²SCAN's least direct gap is 0.50 eV. Its bands are taken not to be inverted, since the states on the gap's two sides don't exchange their weights on the elements."], "on_the_method": {"caveats": ["The compact d levels of Cu converge very slowly with the basis in GW, so where they form a band edge, the gap rests on the DFT code's correction for that basis, and may be off by a few tenths of an eV.", "The numerical error is about ±0.25 eV, mostly from the basis. That error's share from the basis isn't measured for this crystal, but is taken as 40% of the correction, and at least 0.25 eV."], "uncertainty_of_the_calculation": {"band gap": "0.25 eV"}}}, "run_times": {"this_calculation": ["G₀W₀@r²SCAN quasiparticle energies with their ground state, 2 runs (80 atoms, 4,847 bands, 100 eV screening cutoff): 5.4 min (3 k-points) and 9.0 min (5 k-points) on 60 vCPUs (AMD EPYC).", "G₀W₀@r²SCAN quasiparticle energies without the basis correction, with their ground state (80 atoms, 5 k-points, 4,847 bands, 100 eV screening cutoff): 20 min on 60 vCPUs (Intel Xeon).", "G₀W₀@r²SCAN quasiparticle energies with the basis correction, with their ground state (80 atoms, 5 k-points, 2,786 bands, 100 eV screening cutoff): 3.2 min on 60 vCPUs (Intel Xeon).", "r²SCAN single point with band energies, 3 runs (80 atoms): from 53 s (14 k-points, bands at 2 k-points) to 76 s (10 k-points, bands at 9 k-points) on 16 vCPUs (Intel Xeon), summing to 3.0 min.", "r²SCAN+SOC single point with band energies, 2 runs (80 atoms, 10 k-points): 3.5 min (bands at 9 k-points) and 6.2 min (with a search for the band edges over many further k-points) on 16 vCPUs (AMD EPYC).", "Together these used 41 vCPU-hours."]}}